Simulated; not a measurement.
{"material": "amorphous Zn₄₂Ga₂₉Ge₂₉ oxide", "nominal_atomic_percent": {"Ga": 11.91, "Ge": 11.91, "O": 58.93, "Zn": 17.25}, "how_its_cells_were_made": "The learned potential PET-MAD-S 1.6 cooled 6 melts of about 101 atoms (starting temperature 3200 to 3900 K) at 71 to 86 K/ps, with its pressure corrected to DFT's, to 45% of their starting temperature, and then to 300 K in a few ps. VASP, in r²SCAN+rVV10 without spin, then relaxed each glass's atoms and volume at 0 K. Springs kept the hot anions from pairing. So fast a quench leaves more disorder than a real glass has, and the composition may really crystallise or unmix.", "cell": "Number 1 of 6. One cell's values scatter about the glass's.", "atoms_in_the_cell": {"Ga": 12, "Ge": 12, "O": 59, "Zn": 17}, "structure": {"method": "A learned potential's quench, last relaxed in r²SCAN+rVV10 by our DFT code.", "cubic_cell_side_angstrom": 10.649, "positions_angstrom": {"Ga": [[6.64, 7.19, 5.7], [9.99, 4.13, 1.54], [0.51, 4.04, 5.11], [8.22, 7.59, 9.53], [9.45, 6.99, 1.97], [3.45, 5.13, 0.9], [4.18, 1.95, 1.38], [8.11, 1.73, 0.31], [7.54, 10.48, 8.15], [6.43, 7.54, 1.11], [10.2, 9.49, 7.6], [2.57, 7.31, 9.62]], "Ge": [[5.21, 6.4, 8.85], [6.58, 3.18, 9.02], [1.76, 0.34, 9.77], [3.87, 8.8, 4.58], [1.26, 3.13, 10.23], [1.14, 1.37, 1.94], [6.19, 10.59, 2.05], [7.54, 10.31, 4.98], [8.24, 5.14, 3.81], [9.52, 8.24, 4.6], [3.53, 3.68, 5.63], [4.75, 0.26, 9.37]], "O": [[6.35, 6.64, 7.44], [0.26, 1.19, 3.4], [1.14, 9.8, 8.52], [5.3, 2.02, 8.65], [10.3, 3.91, 10.12], [4.57, 3.71, 1.19], [7.81, 5.67, 5.52], [7.81, 0.28, 1.42], [1.55, 0.54, 5.92], [4.78, 2.49, 5.41], [2.01, 7.97, 0.57], [3.1, 8.57, 3.05], [7.75, 3.5, 7.76], [10.41, 8.22, 6.2], [2.79, 1.93, 10.35], [9.28, 9.99, 4.31], [5.28, 0.85, 0.35], [5.48, 1.44, 2.7], [8.43, 5.19, 1.91], [2.4, 4.49, 10.02], [7.1, 3.3, 0.04], [2.15, 3.15, 4.63], [0.13, 5.91, 1.23], [8.32, 7.84, 0.77], [4.03, 5.31, 5.36], [4.13, 10.48, 4.94], [1.06, 6.87, 8.73], [8.73, 9.1, 8.67], [2.87, 3.44, 7.25], [5.18, 7.59, 4.67], [0.82, 1.82, 8.97], [8.43, 7.04, 3.61], [9.89, 4.36, 3.79], [9.33, 0.34, 7.01], [5.48, 9.09, 1.34], [0.02, 7.89, 3.21], [9.27, 2.41, 1.53], [6.79, 4.14, 3.57], [5.78, 6.18, 2.07], [1.13, 3.09, 1.42], [6.68, 0.11, 6.49], [8.06, 1.36, 9.17], [6.58, 9.77, 3.6], [2.73, 8.29, 5.83], [7.86, 8.56, 5.65], [9.12, 6.26, 8.6], [6.5, 7.07, 9.92], [3.28, 10.02, 10.13], [2.87, 5.69, 2.51], [10.47, 2.78, 6.29], [7.92, 1.4, 4.52], [1.04, 5.55, 5.99], [5.38, 4.58, 8.87], [0.75, 0.3, 0.6], [2.82, 1.11, 2.41], [6.03, 9.81, 8.96], [4.12, 6.45, 10.42], [3.74, 7.1, 8.08], [3.65, 0.4, 7.89]], "Zn": [[9.3, 2.24, 7.78], [2.47, 9.78, 6.97], [10.61, 6.52, 7.2], [10.34, 0.89, 5.33], [1.53, 2.06, 7.11], [3.77, 3.38, 8.96], [1.67, 7.2, 2.37], [4.9, 0.86, 6.48], [2.67, 1.06, 4.39], [8.98, 1.06, 2.91], [3.49, 9.03, 1.22], [2.77, 6.45, 6.42], [6.46, 4.39, 1.59], [0.04, 5.81, 9.91], [4.49, 6.05, 3.52], [7.85, 5.34, 7.42], [6.32, 2.42, 4.21]]}}, "density": {"method": "The volume that VASP's r²SCAN+rVV10 gave after the learned potential's quench.", "known_error": "It was 4% from the measured density (root mean square) in 45 oxide glasses and dense films.", "g_per_cm3": 5.18}, "thermal_conductivity": {"method": "Calculated by the harmonic theory of Allen and Feldman, in r²SCAN+rVV10 without spin, by our plane-wave PAW DFT code. That relaxed the cell's atoms again at its volume, to 0.003 eV/Å, and found its force constants by perturbation theory, at 500 eV and Γ. They were interpolated to 4×4×4 wavevectors, with the long-ranged forces of the Born charges. A mode's diffusivity sums its couplings to the others by the heat flux, and we gave that sum's delta function a Gaussian's standard deviation of 1.1 meV, which is four spacings of the lower half of the modes. The modes have Bose–Einstein statistics, and the structure is frozen at every temperature. Anharmonicity, the long free paths of sound waves, any electrons' heat and a film's interfaces are left out.", "known_error": "It usually reads low, and it failed its check on films. For about 55 bulk oxide glasses at room temperature, it gave a median 0.8 of the measured value, and 0.65 to 1.1 for eight in ten. About a quarter of those were measured as diffusivities, which we multiplied by our own heat capacities. For 19 oxide and nitride films the median was 0.8 too, but that range was 0.5 to 1.6, and it predicted the changes between one laboratory's films no better than assuming none. In–Zn and In–Ga–Zn oxides read 0.45 to 0.75, and no oxide of Hf or Zr could be checked. Other temperatures are nearly unchecked, and the cold values can be much lower still, as Si₃N₄'s was at 100 K.", "cautions": ["Some of these results are doubtful; see the notes after them."], "at_300_k_w_per_m_k": 0.787, "along_x_y_and_z_at_300_k_w_per_m_k": [0.793, 0.718, 0.85], "by_temperature_w_per_m_k": {"100 K": 0.455, "150 K": 0.591, "200 K": 0.681, "250 K": 0.743, "300 K": 0.787, "400 K": 0.842, "500 K": 0.872, "600 K": 0.891}, "notes_on_the_results": {"cautions": ["In this cell, some interpolated modes away from Γ are imaginary, and are left out."]}}, "dielectric_response": {"method": "Perturbation theory in r²SCAN+rVV10 by our DFT code, on a shifted 2×2×2 mesh, with the ions' part from the harmonic modes at Γ. One soft mode can dominate that part in a cell.", "known_error": "These weren't themselves checked against measurements. In 356 oxide cells both constants were a median 2% above those of a method in VASP, whose static constant erred by about 25% against measured oxides. That one was 1.6 to 1.8 times too high for five of nine films with much La or Zr, and only 0.4 to 0.6 of the four highest measured constants, those of Nb₂O₅, SrTa₂O₆, LaLuO₃ and a bismuth borate.", "electronic_dielectric_constant": 3.61, "static_dielectric_constant": 11.4, "mean_born_charges_e": {"Ga": 2.92, "Ge": 3.51, "O": -1.93, "Zn": 2.16}}, "run_times": ["r²SCAN+rVV10 relaxation, perturbation theory with a field and Allen–Feldman sums in our DFT code (100 atoms): 619 s on 16 vCPUs (AMD EPYC)."]}